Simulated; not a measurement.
{"formula": "Ag6Ga", "space_group": "R-3m", "property": "relaxed structure and formation energy", "method": {"name": "r²SCAN", "program": "dft", "known_error": "On alloys and other crystals with few anions or none in our tests, it missed measured formation enthalpies by 0.05 eV per atom and volumes by 1.5% on average. Its competing phases and elements may have used any of our builds. Put on one zero, their energies agreed within 0.13 meV per atom in nine of ten, but about one magnetic run in fifty ended in another state."}, "notes": ["A learned potential took the relaxation's first steps, and DFT finished it. No distortion of lower symmetry was looked for, except any that an order of spins or orbitals brings, so the crystal may be unstable against one.", "The hull is built from a list of measured and predicted phases of these elements, in the same method. Most of those were relaxed by a learned potential and then loosely by DFT, which in a few left the potential's cell as it was.", "In our tests the cohesive energies of 22 transition metals missed by 0.4 eV per atom on average, and a compound carries its elements' errors in proportion.", "The states at the Fermi level are averaged over about 0.1 eV.", "A label such as Ag1 counts that element's sites, in the structure's order.", "The formation energy is relative to fcc Ag and α-Ga.", "Our list of phases has no other structure of this formula, so none was compared."], "structure": {"cell": {"a": 4.595, "c": 19.683}, "sites": [["Ag", "6c", 0, 0, 0.1407], ["Ag", "6c", 0, 0, 0.2875], ["Ag", "6c", 0, 0, 0.4296], ["Ga", "3a", 0, 0, 0]], "relaxed_in": "r²SCAN", "before_relaxation": {"source": "a calculated one from the Alexandria database", "space_group": "R-3m", "cell": {"a": 4.649, "c": 19.879}, "sites": [["Ag", "6c", 0, 0, 0.1405], ["Ag", "6c", 0, 0, 0.2874], ["Ag", "6c", 0, 0, 0.4295], ["Ga", "3a", 0, 0, 0]]}}, "values": {"formation_energy_eV_per_atom": 0.031, "energy_above_hull_meV_per_atom": 41, "cohesive_energy_eV_per_atom": 2.83, "band_gap_eV": 0.0, "states_at_fermi_level_per_eV_per_atom": 0.27, "unenhanced_sommerfeld_coefficient_mJ_per_K2_per_mol_of_atoms": 0.65, "density_g_per_cm3": 9.92, "volume_Å3_per_atom": 17.14, "magnetic_order": "none", "dimensions_of_bonding": 3, "is_polar": false, "nearest_neighbours_Å": {"Ag–Ag": 2.77, "Ag–Ga": 2.77}, "neighbours": {"Ag1": "1 Ga at 2.77 Å and 13 Ag (7 at 2.79 to 2.89 and 6 at 3.24 to 3.26 Å)", "Ag2": "11 Ag at 2.80 to 3.24 Å and 3 Ga at 2.80 Å", "Ag3": "11 Ag (8 at 2.77 to 2.83 and 3 at 3.26 Å) and 3 Ga at 3.26 Å", "Ga": "14 Ag (2 at 2.77, 6 at 2.80 and 6 at 3.26 Å)"}, "lowest_mixture_of_other_formulas": [{"formula": "Ag7Ga2", "space_group": "P-62m", "share_of_atoms": 0.643, "formation_energy_eV_per_atom": -0.014, "structure_is_by_analogy": true}, {"formula": "Ag", "share_of_atoms": 0.357}], "energy_above_that_mixture_meV_per_atom": 41}, "notes_on_the_results": {"notes": ["The relaxed crystal is itself among the listed phases, one from Alexandria.", "No lower state came from starting with parallel spins."]}, "run_times": {"relaxation_and_ground_state": ["The learned potential PET-MAD, first guess at the structure, which DFT may not use (7 atoms): 11 s on 4 vCPUs (Intel Xeon).", "r²SCAN single point, 5 runs (7 atoms): from 7 s (108 k-points, spin-polarised) to 9 s (864 k-points) on 4 vCPUs (AMD EPYC), summing to 38 s.", "r²SCAN relaxation (7 atoms, 320 k-points, 6 steps): 11 s on 4 vCPUs (AMD EPYC).", "r²SCAN relaxation (7 atoms, 864 k-points, 6 steps): 10 s on 16 vCPUs (AMD EPYC).", "r²SCAN single point with band energies (7 atoms, 392 k-points, bands at 168 k-points): 18 s on 4 vCPUs (AMD EPYC).", "Together these used 7.9 vCPU-minutes."]}}